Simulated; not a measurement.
{"formula": "FeRuO4", "space_group": "P2_1/c", "property": "lattice thermal conductivity", "of": {"temperature_K": 300}, "method": {"name": "the phonons' Boltzmann equation with three-phonon, four-phonon and isotope scattering but none by spins, and wave-like tunnelling between branches, on forces from r²SCAN+U", "program": "The DFT code, phono3py 4.13 and FourPhonon 1.3, with our own scripts for the force constants", "known_error": "In our test of r²SCAN near 300 K on 44 crystals that are bonded in three dimensions, it lay typically 13% above single crystals' measured values and 50% above polycrystals', and one in ten was off by a factor of 2. None of those was a metal or a magnet, or held hydrogen."}, "notes": ["Fe and Ru are ordered here on sites with like surroundings, over which a real sample may mix them at random. The conductivity is the ordered model's. Scattering by disorder is left out, so the disordered alloy's may be several times lower, above all where it mixes unlike masses.", "The conductivity is a mean over directions, for the perfect lattice as it is at 0 K, whether or not that survives to this temperature.", "The forces are those of the antiferromagnetic state that was calculated, at 0 K. Heat that the spins carry is left out, and so is their scattering of phonons. That scattering would lower the lattice's part, above all where the spins are disordered. In our test at 300 K, MnF₂, MnO and MnTe, and NiO and Fe₂O₃ with a U, came out at 0.7 to 1.4 times their measured conductivities, but Cr₂O₃ at 3.4 times.", "The strongest bonds set the cubic forces' share, which says little of a loosely held atom.", "The carriers' medians are weighted by the heat that each mode carries, and that of the free path needn't be the product of the other two. These medians follow whichever modes still carry the heat, so more scattering can raise them.", "Branches are counted from the lowest at each wavevector.", "The phonons' mesh has 729 wavevectors, and a listed mode's share of the heat is that of all its equivalent wavevectors together. The modes nearest Γ also stand for the longer waves that the mesh misses, so their shares, and those of the lowest frequencies, depend on the mesh.", "Tunnelling between branches is in the conductivity, and is left out of the shares of the heat and of the medians.", "An element's sites are numbered in the order in which the structure lists them.", "The heat capacity and the diffusivity too are the vibrations' alone.", "Wavevectors q are in the reciprocal axes of the conventional cell.", "The remaining notes are on the crystal's structure and ground state.", "r²SCAN+U can choose the wrong magnetic order, or give one to a crystal that really has none."], "caution": "Some of these results are doubtful; see the notes after them.", "values": {"conductivity_W_per_m_K": 16, "conductivity_by_axis_W_per_m_K": {"a": 16, "b": 15, "c": 17}, "principal_conductivities_W_per_m_K": [15, 16, 18], "isotopically_pure_conductivity_W_per_m_K": 17, "conductivity_in_100_nm_grains_W_per_m_K": 9.8, "conductivity_by_axis_within_one_100_nm_grain_W_per_m_K": {"a": 9.3, "b": 9.4, "c": 10}, "frequency_below_which_heat_is_carried_in_100_nm_grains_cm-1": {"50%": 116, "90%": 238}, "percent_of_heat_by_the_lowest_three_branches_in_100_nm_grains": 60, "lattice_thermal_diffusivity_mm2_per_s": 5.6, "isochoric_heat_capacity_MJ_per_m3_K": 2.94, "heat_carriers": {"median_free_path_nm": 58, "median_speed_km_per_s": 4.0, "median_lifetime_ps": 13, "percent_of_heat_capacity_that_carries_half_the_heat": 1.0}, "frequency_below_which_heat_is_carried_cm-1": {"50%": 86, "90%": 205}, "percent_of_heat_by_frequency_cm-1": {"0 to 50": 19, "50 to 100": 40, "100 to 150": 18, "150 to 200": 12, "200 to 250": 6, "250 to 300": 2, "over 300": 3}, "percent_of_heat_by_branch": {"1": 37, "2": 20, "3": 18, "4": 2, "5": 4, "6": 4, "7 to 36": 15}, "modes_that_carry_the_most_heat": [{"branch": 3, "at": "q = (1/9, 0, 0)", "equivalent_wavevectors": 2, "frequency_cm-1": 59, "speed_km_per_s": 8.0, "lifetime_ps": 47, "percent_of_heat": 2.8}, {"branch": 1, "at": "q = (0, 0, 1/9)", "equivalent_wavevectors": 2, "frequency_cm-1": 30, "speed_km_per_s": 4.1, "lifetime_ps": 160, "percent_of_heat": 2.5}, {"branch": 1, "at": "q = (0, 1/9, 0)", "equivalent_wavevectors": 2, "frequency_cm-1": 35, "speed_km_per_s": 4.2, "lifetime_ps": 110, "percent_of_heat": 2.4}, {"branch": 3, "at": "q = (0, 0, 1/9)", "equivalent_wavevectors": 2, "frequency_cm-1": 59, "speed_km_per_s": 8.0, "lifetime_ps": 36, "percent_of_heat": 2.1}, {"branch": 1, "at": "q = (1/9, 1/9, 0)", "equivalent_wavevectors": 4, "frequency_cm-1": 38, "speed_km_per_s": 4.1, "lifetime_ps": 62, "percent_of_heat": 1.9}, {"branch": 1, "at": "q = (1/9, 0, −1/9)", "equivalent_wavevectors": 2, "frequency_cm-1": 35, "speed_km_per_s": 4.3, "lifetime_ps": 110, "percent_of_heat": 1.9}, {"branch": 2, "at": "q = (1/9, 1/9, −1/9)", "equivalent_wavevectors": 4, "frequency_cm-1": 49, "speed_km_per_s": 4.0, "lifetime_ps": 57, "percent_of_heat": 1.6}, {"branch": 1, "at": "q = (0, 1/9, 1/9)", "equivalent_wavevectors": 4, "frequency_cm-1": 37, "speed_km_per_s": 3.8, "lifetime_ps": 62, "percent_of_heat": 1.6}], "heat_capacity_weighted_anharmonic_linewidth_percent_of_frequency": 1.7, "cubic_forces_at_classical_thermal_displacements_percent_of_harmonic": 15, "four_phonon_percent_of_heat_carrying_phonons_scattering": 4, "tunnelling_percent_of_conductivity": 2}, "structure": {"cell": {"a": 5.486, "b": 4.571, "c": 5.484, "beta": 113.27}, "sites": [["Fe", "2a", 0, 0, 0], ["Ru", "2d", 0.5, 0, 0.5], ["O", "4e", 0.1616, 0.1924, 0.3592], ["O", "4e", 0.3539, 0.7064, 0.6623]], "relaxed_in": "r²SCAN+U (U = 2.5 eV on Fe)", "starting_structure": "a calculated one from the Alexandria database"}, "ground_state": {"method": "r²SCAN+U", "program": "dft", "energy_above_hull_meV_per_atom": 0, "magnetic_order": "antiferromagnetic"}, "notes_on_the_results": {"notes": ["The force constants were fitted to the forces in 118 randomly displaced supercells, without the long-range forces of Born charges, which couldn't be calculated.", "The direction of the lowest principal value lies along b.", "The conductivity would be 4% higher without four-phonon scattering, and unchanged in the relaxation-time approximation.", "Our own correction for the longest sound waves, which phono3py's mesh samples poorly, gives 13% of the conductivity.", "The grains' walls are taken to scatter every phonon. The conductivity in grains includes 0.40 W/(m K) of tunnelling, which was calculated again with the walls' scattering added to the modes' widths. The values by axis within one grain include tunnelling.", "By the fitted force constants, the lowest optical mode at Γ is 127 cm⁻¹, with 100% of its kinetic energy on O (61% on O2 and 39% on O1); and the lowest mode of the waves that double the cell, at q = (1/2, 0, 0), is 99 cm⁻¹, moving the atoms mostly along c, with 79% of its kinetic energy on Ru and 21% on O (17% on O2). A mode can be low because its atoms are heavy, so these shares needn't show which atom is held most loosely.", "A separate calculation of its harmonic spectrum, by frozen waves, found no imaginary mode at its own wavevectors.", "The remaining notes are on the crystal's structure and ground state.", "The crystal has moments on Ru, which has no U, and in our tests on such compounds the gap in r²SCAN+U was typically a third of HSE06's.", "The ground state leaves out spin–orbit coupling, which is strong on Ru, and can change or remove the moments, and with them the order and any gap."]}, "run_times": {"this_property": ["Drawing of randomly displaced supercells: 2 s on 4 vCPUs (AMD EPYC).", "r²SCAN+U single point, 122 runs (spin-polarised): from 29 s (36 atoms, 4×4×4 k-mesh) to 3.9 min (60 atoms, 96 k-points) on 16 vCPUs, summing to 2.3 h.", "PBEsol+U single point, 7 runs (12 atoms, spin-polarised): from 5 s (36 k-points, light settings) to 11 s (72 k-points) on 4 vCPUs (AMD EPYC), summing to 56 s.", "PBEsol+U single point, 2 runs (12 atoms, 288 k-points, spin-polarised): 12 to 13 s each on 16 vCPUs (AMD EPYC).", "PBEsol+U relaxation (12 atoms, 150 k-points, spin-polarised, 6 steps): 15 s on 16 vCPUs (AMD EPYC).", "PBEsol+U search for the lowest filling of the orbitals (12 atoms, 24 k-points, spin-polarised, light settings): 25 s on 4 vCPUs (AMD EPYC).", "PBEsol+U single point with band energies, 4 runs (12 atoms, 288 k-points, spin-polarised): from 10 s (bands at 8 k-points) to 25 s (bands at 468 k-points) on 16 vCPUs (AMD EPYC), summing to 61 s.", "phono3py and FourPhonon, phonon Boltzmann transport with three-phonon scattering and randomly sampled four-phonon processes, after a fit of force constants to given forces (12 atoms, 729 three-phonon q-points): 7.0 min on 16 vCPUs (AMD EPYC).", "Together these used 40 vCPU-hours."]}}